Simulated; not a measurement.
{"step": "CHNH* → CH* + NH*", "face": "NbSi₂(10-12)", "about": "Part of a network of reactions for the thermal atomic layer deposition of NbSi2 on itself. The slab was cut from the crystal at rev-vdW-DF2's lattice (a = 4.810, c = 6.607 Å), and is 7.6 Å thick, with its lowest 52% of atoms held and Si outermost. In rev-vdW-DF2 it had the lowest surface energy, by only 1 to 3%, of 24 endings of 6 low-index faces that aren't polar, each in its smallest cell, at chemical potentials midway between those of the film's equilibria with its two neighbouring solids. In rev-vdW-DF2's tests of this slab with Cl, CO and an adatom, a finer k-mesh than the energies' moved an energy of adsorption by up to 0.006 eV (0.5%), a wider cell (where the site was the same) by 0.01 eV (1.0%), and more held layers by 0.03 eV (2.5%), where the percentages are of those energies' mean size.", "method": "Plane-wave PAW DFT in our DFT code. rev-vdW-DF2 made the structures and vibrations, from starts that learned potentials proposed, and r²SCAN+rVV10, optB88-vdW and RPBE are single points on those structures. optB88-vdW is close kin to rev-vdW-DF2, so their agreement shows little, and RPBE has no dispersion, so it binds large fragments too weakly. A star marks what is adsorbed. Each fragment is alone in its cell on a clean face, where a film that grows is crowded and rough. Energies are electronic, with no zero-point energy unless they say so. The slab is Nb27Si60, with its lowest 45 atoms held, in a cell of 1.53 nm² by 22.5 Å, with a dipole correction. Its k-mesh is 2×2 shifted for structures and 3×3 shifted for energies, which are extrapolated from a Gaussian smearing of 0.2 eV. Each energy had a search for lower electronic states. rev-vdW-DF2's also tested for a magnet, and the other methods have spin only where it found one. Wavenumbers are with the slab held still, so by the reduced mass the stretch of a bond to one of its atoms is too low, by up to about half where that atom is much the lighter. Reactants and products are each at their lowest found, and apart, from runs that aren't among those timed here. Atoms count as bonded within 1.22 times the sum of their covalent radii plus 0.1 Å, and hollows of different stacking aren't told apart.", "search": "The learned potential PET-MAD began 18 scans and 40 guesses with the bonds half made, and refined the lowest, which it also tried at 24 other places. Another learned potential climbed from 32 copies of the lowest tops. DFT tried 2 of the lowest paths, and a lower one may exist. Moves between sites and conformers are taken to be faster than the step. One calculator jumped between all these structures, which is the likely cause of any warning on its trajectory's energy.", "known_errors": ["Against 15 barriers of small molecules on Ru, Rh, Ir and NiAl, derived from measurements (three are those of functionals that match molecular beams, one of them RPBE), the mean absolute error was 0.41 eV (46% of the mean size) in rev-vdW-DF2, 0.50 (55%) in r²SCAN+rVV10, 0.35 (39%) in optB88-vdW and 0.16 (18%) in RPBE. On average rev-vdW-DF2 put the 7 from the gas 0.56 eV (77%) too low, the 5 splittings on the surface 0.29 eV (31%) too low and the 3 recombinations 0.28 eV (22%) too high. In rev-vdW-DF2, 29 differences between them of over 0.2 eV (0.87 on average) were 58% off, and 86% had the right sign. So rev-vdW-DF2 missed our pass mark (0.2 eV and 25%, with differences under 50% off and 85% right in sign). RPBE met it. Trends between faces are barely tested. No measured case had a halogen, a precursor or a large ligand, or was on Mo or a silicide.", "A random 162 steps were searched again on PET-MAD alone, about three times as hard and from another seed. In rev-vdW-DF2 its top was over 0.1 eV lower (about 14% of a typical barrier) in 24, and that much higher in 11. Only 10 of the lower ones were converged saddles that lead to the products, and those were at most 0.5 eV lower.", "As a test of the program alone, VASP made r²SCAN+rVV10 single points on the same structures for 1099 steps of smaller fragments without spin. Its barriers differed from our DFT code's by a mean 0.004 eV (0.6% of their mean size), and by at most 0.03."], "outcome": "The top is a saddle that was converged on DFT's forces, with a negative curvature along its mode. DFT relaxations from its two sides gave the structures before and after it. Those could stop at 0.05 eV/Å, so either may be a shelf and no true minimum.", "top_above_the_reactants_eV": {"rev-vdW-DF2": 0.64, "r²SCAN+rVV10": 0.65, "optB88-vdW": 0.6, "RPBE": 0.72, "range": "0.12 eV, 18% of their mean size (0.05 eV without RPBE)"}, "reaction_energy_eV": {"rev-vdW-DF2": -1.17, "r²SCAN+rVV10": -1.31, "optB88-vdW": -1.27, "RPBE": -1.06, "range": "0.25 eV, 21% of their mean size (0.14 eV without RPBE)", "signs": "agree"}, "rates": {"about": "By transition-state theory, at kT/h over the highest in free energy of the top and the two sides, with no tunnelling, diffusion or count of equivalent paths. Where two fragments meet, a constant is per site, and is to be multiplied by both coverages. The adsorbate's atoms vibrate harmonically on a rigid slab, with imaginary modes and those under 50 cm⁻¹ raised to that, which understates the entropy of what is loosely bound.", "°C": [200, 300, 400], "forward": {"rev-vdW-DF2_zero_point_change_to_the_top_eV": -0.1, "rev-vdW-DF2_prefactor_over_the_top_at_300_°C_per_s": "1.1e+13", "log10_rate_constant_per_s": {"rev-vdW-DF2": [7.2, 8.3, 9.1], "r²SCAN+rVV10": [7.1, 8.2, 9.0], "optB88-vdW": [7.7, 8.7, 9.4], "RPBE": [6.4, 7.7, 8.5], "range": [1.3, 1.0, 0.9], "range_without_RPBE": [0.6, 0.5, 0.4]}}, "backward": {"rev-vdW-DF2_zero_point_change_to_the_top_eV": -0.03, "rev-vdW-DF2_prefactor_over_the_top_at_300_°C_per_s": "9.9e+12", "log10_rate_constant_per_s": {"rev-vdW-DF2": [-6.0, -2.6, -0.3], "r²SCAN+rVV10": [-7.6, -3.9, -1.4], "optB88-vdW": [-6.5, -3.1, -0.7], "RPBE": [-5.6, -2.3, 0.0], "range": [2.0, 1.6, 1.4], "range_without_RPBE": [1.6, 1.3, 1.1]}}}, "in_rev-vdW-DF2": {"apart": {"CHNH*": "C to 1 Nb and 1 Si; N to 1 Nb and 1 Si", "CH*": "C to 1 Nb and 2 Si", "NH*": "N to 2 Nb and 1 Si"}, "along_the_path": {"before": {"eV_against_the_top_on_the_structures_mesh": -0.65, "parting_C1–N3_Å": 1.49, "bonded": "C to 1 Nb and 1 Si; N to 1 Nb and 1 Si"}, "top": {"eV_against_the_top_on_the_structures_mesh": 0.0, "parting_C1–N3_Å": 2.1, "bonded": "C to 1 Nb and 1 Si; N to 1 Nb and 1 Si"}, "after": {"eV_against_the_top_on_the_structures_mesh": -1.36, "parting_C1–N3_Å": 3.45, "bonded": "C to 1 Nb and 2 Si; N to 1 Nb and 1 Si"}}, "at_the_top": {"bonds_to_the_slab_Å": {"C1–Si(s)": [1.87], "C1–Nb(s)": [2.21], "N3–Si(s)": [1.76], "N3–Nb(s)": [2.21]}, "own_bonds_Å": {"C1–H2": 1.1, "N3–H4": 1.02}, "bader_charge_e": -2.06, "bader_charges_e": {"C1": -1.04, "H2": 0.06, "N3": -1.47, "H4": 0.38}, "work_function_eV": {"clean": 4.98, "with_it": 4.69}, "d_band_centre_of_the_bonded_atoms_when_clean_eV": 0.6, "largest_move_of_a_slab_atom_Å": 0.46, "wavenumbers_cm-1": "460i 227 374 450 553 619 683 744 814 893 3040 3394", "structure_Å": "C1 0.00 0.00 0.26; H2 -0.18 -0.04 1.34; N3 1.96 -0.69 0.52; H4 2.05 -0.92 1.51; Nb(s) -0.80 -1.03 -1.52; Si(s) 0.20 1.63 -0.63; Nb(s) 2.17 -2.19 -1.09; Si(s) 3.04 0.39 -0.37"}}, "notes_on_the_results": {"doubts": ["NH* moves an atom of the slab by 0.77 Å, so it doesn't simply lie on the face as that was cut."]}, "run_times": ["a search for a fragment's poses with the learned potential PET-MAD (91 atoms): 196 s on 16 vCPUs (Intel Xeon).", "a search for a step's saddles with the learned potential PET-MAD (91 atoms): 315 s on 16 vCPUs (Intel Xeon).", "rev-vdW-DF2 search for a saddle and its ends in our DFT code, with the learned potential PET-MAD choosing the steps (91 atoms): 585 s on 16 vCPUs (AMD EPYC).", "rev-vdW-DF2 relaxation of a slab in our DFT code (87 atoms): 33 s on 16 vCPUs (AMD EPYC).", "rev-vdW-DF2 single point on a slab in our DFT code, with a search for lower electronic states, 3 runs (87 to 91 atoms): 16 to 351 s each on 16 vCPUs (AMD EPYC).", "r²SCAN+rVV10 single point on a slab in our DFT code, with a search for lower electronic states, 2 runs (87 to 91 atoms): 126 s each on 16 vCPUs (AMD EPYC).", "optB88-vdW single point on a slab in our DFT code, with a search for lower electronic states, 2 runs (87 to 91 atoms): 36 to 43 s each on 16 vCPUs (AMD EPYC).", "RPBE single point on a slab in our DFT code, with a search for lower electronic states, 2 runs (87 to 91 atoms): 31 to 93 s each on 16 vCPUs (AMD EPYC, Intel Xeon).", "searches for saddles and their ends with a learned potential, and not DFT (91 atoms): 10 s on one shared H100.", "rev-vdW-DF2 force constants of an adsorbate by finite differences in our DFT code (91 atoms): 495 s on 16 vCPUs (Intel Xeon)."]}